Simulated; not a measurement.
{"formula": "Y3In4Ge", "space_group": "I4/mcm", "property": "relaxed structure and formation energy", "method": {"name": "r²SCAN", "program": "dft", "known_error": "On alloys and other crystals with few anions or none in our tests, it missed measured formation enthalpies by 0.05 eV per atom and volumes by 1.5% on average. Its competing phases and elements may have used any of our builds. Put on one zero, their energies agreed within 0.13 meV per atom in nine of ten, but about one magnetic run in fifty ended in another state."}, "notes": ["A learned potential took the relaxation's first steps, and DFT finished it. No distortion of lower symmetry was looked for, except any that an order of spins or orbitals brings, so the crystal may be unstable against one.", "The hull is built from a list of measured and predicted phases of these elements, in the same method. Most of those were relaxed by a learned potential and then loosely by DFT, which in a few left the potential's cell as it was.", "In our tests the cohesive energies of 22 transition metals missed by 0.4 eV per atom on average, and a compound carries its elements' errors in proportion.", "The states at the Fermi level are averaged over about 0.1 eV.", "A label such as Y1 counts that element's sites, in the structure's order.", "The formation energy is relative to hcp Y (ferromagnetic in r²SCAN, unlike the real metal; the moments lower that metal by about 40 meV per Y atom), tetragonal In and diamond Ge.", "Our list of phases has no other structure of this formula, so none was compared."], "structure": {"cell": {"a": 8.309, "c": 11.534}, "sites": [["Y", "4a", 0, 0, 0.25], ["Y", "8h", 0.1628, 0.6628, 0], ["In", "16l", 0.144, 0.644, 0.3219], ["Ge", "4c", 0, 0, 0]], "relaxed_in": "r²SCAN", "before_relaxation": {"source": "a guess, made by putting other elements into another crystal's structure, and relaxing or resizing it with learned potentials", "space_group": "I4/mcm", "cell": {"a": 8.293, "c": 11.512}, "sites": [["Y", "4a", 0, 0, 0.25], ["Y", "8h", 0.1614, 0.6614, 0], ["In", "16l", 0.1447, 0.6447, 0.3214], ["Ge", "4c", 0, 0, 0]]}}, "values": {"formation_energy_eV_per_atom": -0.65, "energy_above_hull_meV_per_atom": 42, "cohesive_energy_eV_per_atom": 3.88, "band_gap_eV": 0.0, "states_at_fermi_level_per_eV_per_atom": 0.47, "unenhanced_sommerfeld_coefficient_mJ_per_K2_per_mol_of_atoms": 1.1, "density_g_per_cm3": 6.66, "volume_Å3_per_atom": 24.88, "magnetic_order": "none", "dimensions_of_bonding": 3, "is_polar": false, "nearest_neighbours_Å": {"Y–Ge": 2.88, "In–In": 2.91, "Y–In": 3.06}, "neighbours": {"Y1": "2 Ge at 2.88 Å (180° apart) and 8 In at 3.30 Å", "Y2": "6 In (2 at 3.06 and 4 at 3.28 Å) and 2 Ge at 3.11 Å", "In": "4 In (2 at 2.91, 1 at 2.99 and 1 at 3.38 Å) and 5 Y (1 at 3.06, 2 at 3.28 and 2 at 3.30 Å)", "Ge": "6 Y (2 at 2.88 and 4 at 3.11 Å) [octahedron]"}, "shortest_distances_of_other_pairs_Å": {"In–Ge": 3.8, "Y–Y": 3.83}, "lowest_mixture_of_other_formulas": [{"formula": "YIn3", "space_group": "Pm-3m", "share_of_atoms": 0.458, "formation_energy_eV_per_atom": -0.528, "structure_is_from": "the Materials Project"}, {"formula": "Y4Ge3", "space_group": "I-43d", "share_of_atoms": 0.292, "formation_energy_eV_per_atom": -1.013, "structure_is_by_analogy": true}, {"formula": "Y3In5", "space_group": "Pnma", "share_of_atoms": 0.25, "formation_energy_eV_per_atom": -0.621, "structure_is_from": "the Materials Project"}], "energy_above_that_mixture_meV_per_atom": 42}, "notes_on_the_results": {"notes": ["The relaxed crystal is itself among the listed phases, one built by analogy with a form of Ce₃In₄Ge.", "No lower state came from starting with parallel spins."]}, "run_times": {"relaxation_and_ground_state": ["The learned potential PET-MAD, first guess at the structure, which DFT may not use (16 atoms): 11 s on 4 vCPUs (AMD EPYC).", "r²SCAN single point, 5 runs (16 atoms): from 10 s (75 k-points, light settings) to 25 s (6×6×6 k-mesh) on 4 vCPUs (AMD EPYC), summing to 92 s.", "r²SCAN relaxation (16 atoms, 5×5×5 k-mesh, 5 steps): 12 s on 16 vCPUs (AMD EPYC).", "r²SCAN single point with band energies (16 atoms, 5×5×5 k-mesh, bands at 59 k-points): 12 s on 16 vCPUs (AMD EPYC).", "Together these used 13 vCPU-minutes."]}}